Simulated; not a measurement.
{"formula": "Ce7BBr12", "space_group": "R-3", "property": "effective masses", "method": {"name": "r²SCAN+U without spin–orbit coupling or phonons, as the bare bands' conductivity masses, averaged over each edge's carriers at 300 K", "program": "The DFT code and BoltzTraP2 26.3.1"}, "notes": ["A carrier's mass is the harmonic mean over directions.", "The distance to the next band is the least at one k-point, among the states within 0.1 eV of the edge.", "The masses are averaged over magnetic domains.", "The moments are held in their order, which a real crystal may have lost at 300 K. Another order, even of nearly the same energy, can halve or double a heavy mass.", "Values are capped at 50 mₑ. A heavier mass is only rough, and the interpolation's noise can make it far too light.", "These masses can depend strongly on the U, and with the same U two codes differed by a quarter in one of our tests. Real carriers in such a crystal may hop as small polarons, which are left out.", "The remaining notes are on the crystal's structure and ground state.", "In our tests on UO₂, CeO₂ and CeF₃, the gap in r²SCAN+U was about 1 to 3 eV too narrow (against the measured gaps in Chen and Kaltsoyannis, J. Phys. Chem. C 126, 11426, 2022; Lukens et al., Chemical Science, 2023; and Itoh et al., Journal of Luminescence, 2009).", "r²SCAN+U can choose the wrong magnetic order, or give one to a crystal that really has none."], "caution": "Some of these results are doubtful; see the notes after them.", "structure": {"cell": {"a": 15.163, "c": 10.366}, "sites": [["Ce", "3a", 0, 0, 0], ["Ce", "18f", 0.0419, 0.1619, 0.3507], ["B", "3b", 0, 0, 0.5], ["Br", "18f", 0.0212, 0.5847, 0.1615], ["Br", "18f", 0.0484, 0.1832, 0.8366]], "relaxed_in": "r²SCAN+U (U = 1 eV on Ce)", "starting_structure": "a calculated one from the Alexandria database"}, "values": {"electron_mass_mₑ": 2.4, "electron_masses_by_direction_mₑ": {"in the ab plane": 3.7, "along c": 1.4}, "electron_density_of_states_mass_mₑ": 2.3, "effective_density_of_conduction_states_at_300_K_per_cm3": 9e+19, "distance_to_the_next_conduction_band_of_its_spin_eV": 0.04, "hole_mass_mₑ": 3.8, "hole_masses_by_direction_mₑ": {"in the ab plane": "over 50", "along c": 1.3}, "hole_density_of_states_mass_mₑ": 5.1, "effective_density_of_valence_states_at_300_K_per_cm3": 2.9e+20, "distance_to_the_next_valence_band_of_its_spin_eV": 0.28}, "ground_state": {"method": "r²SCAN+U", "program": "dft", "energy_above_hull_meV_per_atom": 0, "magnetic_order": "antiferromagnetic"}, "notes_on_the_results": {"notes": ["Holes: 77 mₑ in the ab plane and 1.31 along c, with a harmonic mean of 3.81. Their density-of-states mass, with all bands and valleys, is 5.07 mₑ. At the edge's own wavevector, the next band of its spin lies 0.44 eV lower. Among the states within 0.1 eV of the edge, that vertical distance falls to about 0.28 eV.", "The conduction band may be cerium's 4f, which r²SCAN misplaces.", "The magnetic cell is twice as large as the crystal's primitive cell. That folds the bands, so the next band can be the same one, brought from another wavevector."], "on_the_method": {"known_error": "We have no test on magnets or on bands as narrow as its holes', whose masses depend strongly on the functional and the U, and whose real carriers often hop as small polarons."}}, "run_times": {"this_property": ["r²SCAN+U single point with band energies, with its SCF unconverged, 5 runs (40 atoms, 80 k-points, spin-polarised): from 18 min to 36 min (both of those: bands at 320 k-points) on 32 vCPUs, summing to 2.0 h.", "r²SCAN+U single point with band energies, 5 runs (40 atoms, 80 k-points, spin-polarised): from 17 min (bands at 26 k-points) to 23 min (bands at 320 k-points) on 32 vCPUs (AMD EPYC), summing to 98 min.", "BoltzTraP2, band interpolation and Boltzmann transport (40 atoms, 46 bands, 464 irreducible k-points): 9 s on 4 vCPUs (AMD EPYC).", "Together these used 117 vCPU-hours."]}}